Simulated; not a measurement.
{"formula": "RuPdAs", "space_group": "F-43m", "property": "relaxed structure and formation energy", "method": {"name": "r²SCAN", "program": "dft", "known_error": "On compounds other than oxides and halides in our tests, it missed measured formation enthalpies by 0.06 eV per atom and volumes by 1.6% on average. Its competing phases and elements may have used any of our builds. Put on one zero, their energies agreed within 0.13 meV per atom in nine of ten, but about one magnetic run in fifty ended in another state."}, "notes": ["A learned potential took the relaxation's first steps, and DFT finished it. No distortion of lower symmetry was looked for, except any that an order of spins or orbitals brings, so the crystal may be unstable against one.", "The hull is built from a list of measured and predicted phases of these elements, in the same method. Most of those were relaxed by a learned potential and then loosely by DFT, which in a few left the potential's cell as it was.", "In our tests the cohesive energies of 22 transition metals missed by 0.4 eV per atom on average, and a compound carries its elements' errors in proportion.", "The states at the Fermi level are averaged over about 0.1 eV.", "The formation energy is relative to hcp Ru, fcc Pd (ferromagnetic in r²SCAN, unlike the real metal; the moments lower that metal by about 10 meV per Pd atom) and black As (not its usual form).", "Our list of phases has no other structure of this formula, so none was compared."], "values": {"formation_energy_eV_per_atom": -0.229, "energy_above_hull_meV_per_atom": 85, "cohesive_energy_eV_per_atom": 4.65, "band_gap_eV": 0.0, "states_at_fermi_level_per_eV_per_atom": 0.43, "unenhanced_sommerfeld_coefficient_mJ_per_K2_per_mol_of_atoms": 1.01, "density_g_per_cm3": 9.89, "volume_Å3_per_atom": 15.81, "magnetic_order": "none", "dimensions_of_bonding": 3, "is_polar": false, "nearest_neighbours_Å": {"Pd–As": 2.49, "Ru–As": 2.49}, "neighbours": {"Ru": "4 As at 2.49 Å and 6 Pd at 2.87 Å [RuAs₄ tetrahedron]", "Pd": "4 As at 2.49 Å and 6 Ru at 2.87 Å [PdAs₄ tetrahedron]", "As": "4 Pd at 2.49 Å and 4 Ru at 2.49 Å [AsPd₄Ru₄ cube]"}, "lowest_mixture_of_other_formulas": [{"formula": "Pd3As", "space_group": "I-4", "share_of_atoms": 0.444, "formation_energy_eV_per_atom": -0.368, "structure_is_from": "the Materials Project"}, {"formula": "RuAs2", "space_group": "Pnnm", "share_of_atoms": 0.333, "formation_energy_eV_per_atom": -0.451, "structure_is_from": "the Materials Project"}, {"formula": "Ru", "share_of_atoms": 0.222}], "energy_above_that_mixture_meV_per_atom": 85}, "structure": {"cell": {"a": 5.745}, "sites": [["Ru", "4a", 0, 0, 0], ["Pd", "4b", 0.5, 0.5, 0.5], ["As", "4c", 0.25, 0.25, 0.25]], "relaxed_in": "r²SCAN", "before_relaxation": {"source": "a calculated one from the Open Quantum Materials Database", "space_group": "F-43m", "cell": {"a": 5.79}, "sites": [["Ru", "4a", 0, 0, 0], ["Pd", "4b", 0.5, 0.5, 0.5], ["As", "4c", 0.25, 0.25, 0.25]]}}, "notes_on_the_results": {"notes": ["Through its 4 As, Ru shares edges with 6 Pd, and corners with 12 Ru (Ru–As–Ru 109°) and 4 Pd. Through its 4 As, Pd shares edges with 6 Ru, and corners with 4 Ru and 12 Pd (Pd–As–Pd 109°).", "No lower state came from starting with parallel or opposed spins."]}, "run_times": {"relaxation_and_ground_state": ["The learned potential PET-MAD, first guess at the structure, which DFT may not use (3 atoms): 15 s on 4 vCPUs (AMD EPYC).", "r²SCAN single point, 8 runs: from 5 s (3 atoms, 6×6×6 k-mesh, spin-polarised) to 21 s (6 atoms, 432 k-points, spin-polarised, light settings) on 4 vCPUs, summing to 77 s.", "r²SCAN relaxation, 2 runs (3 atoms, 4 steps): 6 s (9×9×9 k-mesh) and 19 s (16×16×16 k-mesh) on 4 vCPUs (Intel Xeon).", "r²SCAN single point with band energies (3 atoms, 1,024 k-points, bands at 145 k-points): 11 s on 4 vCPUs (Intel Xeon).", "Together these used 8.5 vCPU-minutes."]}}